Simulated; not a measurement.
{"formula": "AlCrW2O8", "space_group": "P2/c", "property": "electric field gradients and quadrupole couplings", "method": {"name": "r²SCAN+U (U = 1 eV on Cr and 3 eV on W)", "program": "dft", "known_error": "In our tests on 74 crystals, none a known magnet or with a U, 83 quadrupole couplings lay typically 10% from the measured ones, but small ones can be far off, and in four salts with nearly degenerate d orbitals Fe's Mössbauer splittings were mostly 1.6 to 3 times too large."}, "notes": ["The gradients are for atoms at rest. Vzz is the tensor's principal value of largest size. A coupling is the size of eQVzz/h, for the isotope's tabulated quadrupole moment Q (Stone, IAEA, INDC(NDS)-0833, 2021). A site's number counts its element's sites in the structure's order.", "Spin–orbit coupling is left out, which can move the gradients at and beside W. In our tests it moved some heavy elements' by next to nothing, and Bi's in Bi₂Se₃ by over half.", "We haven't compared a gradient at W with measurement, so the known error doesn't cover it.", "The remaining notes are on the crystal's structure and ground state.", "The gap in r²SCAN+U may be too narrow, but a U on Mo or W can also open a gap in a crystal that is really a metal.", "The magnetic orders were compared without spin–orbit coupling, which is strong on W, and can change which is lowest.", "r²SCAN+U can choose the wrong magnetic order, or give one to a crystal that really has none."], "caution": "Some of these results are doubtful; see the notes after them.", "structure": {"cell": {"a": 4.989, "b": 5.464, "c": 10.265, "beta": 118.2}, "sites": [["Al", "2e", 0, 0.15, 0.25], ["Cr", "2f", 0.5, 0.8594, 0.25], ["W", "4g", 0.2602, 0.338, 0.0032], ["O", "4g", 0.2025, 0.384, 0.6101], ["O", "4g", 0.2095, 0.1169, 0.138], ["O", "4g", 0.2688, 0.1227, 0.8643], ["O", "4g", 0.2951, 0.3716, 0.3778]], "relaxed_in": "r²SCAN+U (U = 1 eV on Cr and 3 eV on W)", "starting_structure": "a calculated one from the Materials Project"}, "values": {"sites": {"Al": {"Vzz_1e21_V_per_m2": -0.89, "asymmetry": 0.91, "Vzz_axis": "at 79° to its shortest bond (to O)", "isotope": "27Al", "quadrupole_coupling_size_MHz": 3.17, "highest_NQR_line_MHz": 0.851}, "Cr": {"Vzz_1e21_V_per_m2": 2.49, "asymmetry": 0.32, "isotope": "53Cr", "quadrupole_coupling_size_MHz": 9.02, "highest_NQR_line_MHz": 4.59}, "W": {"Vzz_1e21_V_per_m2": 10.7, "asymmetry": 0.3}, "O1": {"Vzz_1e21_V_per_m2": -6.31, "asymmetry": 0.5, "isotope": "17O", "quadrupole_coupling_size_MHz": 3.91, "highest_NQR_line_MHz": 1.12}, "O2": {"Vzz_1e21_V_per_m2": -5.93, "asymmetry": 0.49, "isotope": "17O", "quadrupole_coupling_size_MHz": 3.67, "highest_NQR_line_MHz": 1.06}, "O3": {"Vzz_1e21_V_per_m2": -3.55, "asymmetry": 0.48, "isotope": "17O", "quadrupole_coupling_size_MHz": 2.2, "highest_NQR_line_MHz": 0.633}, "O4": {"Vzz_1e21_V_per_m2": -4.18, "asymmetry": 0.48, "isotope": "17O", "quadrupole_coupling_size_MHz": 2.59, "highest_NQR_line_MHz": 0.746}}}, "ground_state": {"method": "r²SCAN+U", "program": "dft", "energy_above_hull_meV_per_atom": 48, "magnetic_order": "antiferromagnetic"}, "notes_on_the_results": {"notes": ["By Löwdin's projections, Al's p orbital along the axis of Vzz holds 0.44 electrons, and the two across it 0.43 each on average. These counts move charge from anions to cations, so they compare only between sites with like neighbours, and to about 0.03 electron. In our tests an imbalance of under 0.2 electron followed the gradient poorly.", "The gradients are those of the magnetic state, whose order, uneven filling of the orbitals or slight distortion can give a site a gradient or an asymmetry that the structure's symmetry forbids. Where it makes a site's atoms differ, the largest is given. Vzz runs from −0.89 to −0.81 at Al, from −5.7 to +10.7 at W, from −5.93 to −5.66 at O2 and from −3.55 to −3.39 at O3. An NQR line leaves out the hyperfine field of that order, which would split it.", "Where the asymmetry is near 1, Vzz's sign and axis say little.", "The remaining notes are on the crystal's structure and ground state.", "The electrons with a U may settle in several states, and this is the lowest that a search found in this cell.", "A U works against bonds between atoms of Mo or W, and favours moments in their place: in our tests with r²SCAN, it removed the pairs of MoO₂'s measured structure, and took the real La₂Mo₂O₇ from 9 to 67 meV per atom above the hull. Here such atoms have moments and lie near enough to bond, so those moments, the structure and any gap may be false, and the crystal may seem more stable than it is."]}, "run_times": {"this_property": ["r²SCAN+U single point with electric field gradients (48 atoms, 80 k-points, spin-polarised): 2.3 min on 16 vCPUs (AMD EPYC).", "r²SCAN+U single point (48 atoms, 80 k-points, spin-polarised): 2.9 min on 16 vCPUs (AMD EPYC).", "Together these used 82 vCPU-minutes."]}}